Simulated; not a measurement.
{"formula": "Cs2Rb3InBr6", "space_group": "C2/m", "property": "refractive index and optical absorption", "method": {"name": "r²SCAN+rVV10 by independent particles, moved to HSE06's gap, without excitons, local fields, phonons or spin–orbit coupling", "program": "dft", "known_error": "In our tests on 54 crystals with direct gaps over 1.2 eV, it missed the refractive index measured below the gap by 3% on average, while Abbe numbers were about a quarter too high, and absorption near the edge was often only half the measured."}, "notes": ["The onsets rest on HSE06's gap, which is too narrow in such halides, and leave out excitons, which lower a real edge and so take back part of that error. In our tests on five, that gap lay from 1.5 eV under the measured edge of absorption to 0.3 above it.", "Coordinates of k are in the reciprocal axes of the conventional cell.", "The remaining notes are on the crystal's structure and ground state.", "The gap of a halide in r²SCAN+rVV10 is typically 25 to 35% too narrow, by our tests."], "values": {"refractive_index_at_long_wavelengths": 1.72, "electronic_permittivity": 2.95, "refractive_index_at_589_nm": 1.76, "birefringence_at_long_wavelengths": 0.008, "birefringence_at_589_nm": 0.008, "abbe_number": 23, "onset_of_direct_absorption_at_1_per_μm_eV": 4.17, "onset_above_band_gap_eV": 0.09, "onset_of_direct_absorption_at_10_per_μm_eV": 4.63, "direct_absorption_at_589_nm_per_μm": 0, "efficiency_of_an_ideal_solar_cell_0.5_μm_thick_by_direct_absorption_percent": 0.0}, "structure": {"cell": {"a": 21.387, "b": 4.889, "c": 9.83, "beta": 103.87}, "sites": [["Cs", "4i", 0.3355, 0, 0.1704], ["Rb", "2a", 0, 0, 0], ["Rb", "4i", 0.332, 0, 0.6643], ["In", "2c", 0, 0, 0.5], ["Br", "4i", 0.1633, 0, 0.093], ["Br", "4i", 0.1628, 0, 0.5693], ["Br", "4i", 0.4949, 0, 0.7395]], "relaxed_in": "r²SCAN+rVV10", "starting_structure": "a calculated one from the Alexandria database"}, "ground_state": {"method": "r²SCAN+rVV10", "program": "dft", "energy_above_hull_meV_per_atom": 45, "magnetic_order": "none"}, "notes_on_the_results": {"notes": ["Every transition is moved up by 0.55 eV, which makes the least direct gap 4.17 eV, as in HSE06. The band gap in HSE06 is 4.08 eV, and without phonons nothing is absorbed between the two.", "The transition across r²SCAN+rVV10's least direct gap, at the zone-boundary point k = (1, 0, −0.5), is allowed: its Kane energy 2|p|²/m is 1.23 eV, as a mean over polarisations.", "Some polarisation reaches 1 per μm at 4.17 eV, and at 4.62 eV all of them do, a spread of 0.45 eV. The first polarisation lies at 5° from c and the last at 15° from a, 66° apart.", "Up to 11 eV, the mean ε₂, smoothed by 0.1 eV, has peaks of 2.3 at 4.8 eV, 3.4 at 6.1 eV, 2.6 at 8.0 eV and 3.2 at 9.8 eV."]}, "run_times": {"this_property": ["HSE06 single point with band energies (12 atoms, 15 k-points, bands at 8 k-points): 43 s on 16 vCPUs (Intel Xeon).", "r²SCAN+rVV10 single point with independent-particle optics (12 atoms, 36 k-points, 133 bands, k·p interpolation between the k-points): 86 s on 4 vCPUs (Intel Xeon).", "r²SCAN+rVV10 single point with independent-particle optics (12 atoms, 36 k-points, 1 k-point for the optics, 38 empty bands): 58 s on 4 vCPUs (Intel Xeon).", "Together these used 21 vCPU-minutes."]}}